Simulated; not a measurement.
{"formula": "Ba2GeSi3O10", "space_group": "P2_1", "property": "lattice thermal conductivity", "of": {"temperature_K": 600}, "method": {"name": "the phonons' Boltzmann equation with three-phonon, four-phonon and isotope scattering, and wave-like tunnelling between branches, on forces from r²SCAN", "program": "The DFT code, phono3py 4.13 and FourPhonon 1.3, with our own scripts for the force constants", "known_error": "In our tests near 300 K, some in PBEsol, crystals that were too anharmonic for this method or had imaginary modes came out at 0.3 to 4 times the measured value."}, "notes": ["Ge and Si are ordered here on sites with like surroundings, over which a real sample may mix them at random. The conductivity is the ordered model's. Scattering by disorder is left out, so the disordered alloy's may be several times lower, above all where it mixes unlike masses.", "An element's sites are numbered in the order in which the structure lists them.", "Wavevectors q are in the reciprocal axes of the conventional cell.", "The remaining notes are on the crystal's structure and ground state.", "The gap in r²SCAN is typically 20 to 30% too narrow, by our tests."], "caution": "Some of these results are doubtful; see the notes after them.", "values": {"conductivity_W_per_m_K": null}, "structure": {"cell": {"a": 4.652, "b": 13.674, "c": 7.772, "beta": 90.14}, "sites": [["Ba", "2a", 0.0354, 0, 0.0022], ["Ba", "2a", 0.4606, 0.9133, 0.4984], ["Ge", "2a", 0.3893, 0.6405, 0.2963], ["Si", "2a", 0.1136, 0.277, 0.8048], ["Si", "2a", 0.1163, 0.2742, 0.204], ["Si", "2a", 0.3828, 0.641, 0.7064], ["O", "2a", 0.0064, 0.8693, 0.7071], ["O", "2a", 0.0238, 0.8714, 0.2782], ["O", "2a", 0.0751, 0.6759, 0.1862], ["O", "2a", 0.0935, 0.6781, 0.8073], ["O", "2a", 0.2105, 0.2987, 0.0046], ["O", "2a", 0.2808, 0.6159, 0.5088], ["O", "2a", 0.407, 0.237, 0.3045], ["O", "2a", 0.4041, 0.248, 0.6961], ["O", "2a", 0.4826, 0.0355, 0.7904], ["O", "2a", 0.493, 0.0454, 0.2066]], "relaxed_in": "r²SCAN", "starting_structure": "a calculated one from the Materials Project"}, "ground_state": {"method": "r²SCAN", "program": "dft", "energy_above_hull_meV_per_atom": 17, "magnetic_order": "none"}, "notes_on_the_results": {"notes": ["The conductivity isn't settled, since at 600 K the calculated widths of its phonons are on average 8.8% of their frequencies, and we trust this perturbation theory only up to 8%. Without four-phonon scattering, whose calculated rates are unsure once they are so high, the mean width would be 4.8%. The fitted force constants give no imaginary phonon.", "The solution itself came to 1.03 W/(m K), as a mean over directions. That and the figures below may be far off, and count as no values. In our tests, crystals that were too anharmonic mostly came out at 0.4 to 0.9 times their measured conductivities, but CuI at 4 times. The force constants were fitted to the forces in 142 randomly displaced supercells, with Born charges found by perturbation theory with r²SCAN.", "By direction, the solution came to 1.25 W/(m K) along a, 0.77 along b and 1.08 along c. These values by direction aren't settled, since the mesh of phonons is too coarse for them.", "The heat capacity is 2.35 MJ/(m³ K). In displacements as large as classical thermal motion's, the cubic forces are 20% of the harmonic ones. The strongest bonds set that figure, which says little of a loosely held atom. Over all the modes, most of which carry little heat, the phonons' widths are on average 8.8% of their frequencies, and would be 4.8% without four-phonon scattering. Four-phonon collisions make 28% of the scattering of those that carry the heat.", "Half of the heat is carried by phonons below 55 cm⁻¹, and nine tenths below 502, in a spectrum that reaches 1142 and whose widest gap runs from 847 to 914. Half is carried by free paths of over 3.2 nm, in modes that hold 0.79% of the heat capacity. Half is carried by phonons that are faster than 2.2 km/s, and half by those that live longer than 1.4 ps. These medians follow whichever modes still carry the heat, so more scattering can raise them.", "By frequency, in steps of 100 cm⁻¹ from zero, the shares of the heat are 65, 7, 7, 7, 4, 4, 1 and 1%, with 4% above 800. By branch, counted from the lowest at each wavevector, the first 6 carry 23, 16, 8, 7, 3 and 1%, and the other 90 together 42%.", "These are the 8 modes with the largest shares of the heat on this mesh of 135 wavevectors, each with its number of equivalent wavevectors, its frequency, speed and lifetime, and their joint share: branch 1 at q = (0, 1/3, 0), ×2, 21 cm⁻¹, 2.5 km/s, 26 ps, 7.8%; branch 1 at q = (1/9, 0, 0), ×2, 22 cm⁻¹, 2.8 km/s, 14 ps, 4.8%; branch 4 at q = (0, 0, 1/5), ×2, 49 cm⁻¹, 4.8 km/s, 4.2 ps, 4.8%; branch 2 at q = (1/9, 0, 0), ×2, 23 cm⁻¹, 2.7 km/s, 9.4 ps, 3.1%; branch 3 at q = (1/9, 0, 0), ×2, 34 cm⁻¹, 4.0 km/s, 3.9 ps, 2.8%; branch 1 at q = (1/9, 1/3, 0), ×4, 28 cm⁻¹, 2.2 km/s, 5.7 ps, 2.2%; branch 2 at q = (1/9, 1/3, 0), ×4, 32 cm⁻¹, 2.7 km/s, 3.7 ps, 2.2%; branch 2 at q = (0, 1/3, 0), ×2, 24 cm⁻¹, 2.8 km/s, 5.3 ps, 2.1%. The modes nearest Γ also stand for the longer waves that the mesh misses, so their shares, and those of the lowest frequencies, depend on the mesh. The four-phonon rates are sampled at random, so the lifetime and share of a mode that is scattered mostly that way can be far off.", "It would be 24% higher without four-phonon scattering, the same with one isotope of each element, and the same by relaxation times, which treat every collision as resisting the flow. Tunnelling between modes gives 53% of it, or 0.55 W/(m K), which is left out of the shares of the heat above. Our own correction for the longest sound waves, which phono3py's mesh samples poorly, gives 8% of the conductivity. In grains of 100 nm, whose walls scatter every phonon, it is 0.98 W/(m K), or 95% as much. That includes 0.55 W/(m K) of tunnelling, which was calculated again with the walls' scattering added to the modes' widths. Of the heat in those grains, tunnelling aside, half is carried below 61 cm⁻¹ and nine tenths below 540, and the lowest three branches carry 41%. Tunnelling isn't calculated again for the mean values without four-phonon scattering and with one isotope of each element, but is held at 0.55 W/(m K).", "By the fitted force constants, the lowest optical mode at Γ is 46 cm⁻¹, moving the atoms mostly along a, with 58% of its kinetic energy on O (14% on O8 and 13% on O3), 20% on Ge and 14% on Si; and the lowest mode of the waves that double the cell, at q = (0, 1/2, 0), is 31 cm⁻¹, moving the atoms mostly along a, with 50% of its kinetic energy on Ba (26% on Ba2 and 24% on Ba1), 24% on O, 13% on Ge and 13% on Si. Under 40 cm⁻¹ the fit can be off by tens of cm⁻¹, and can hide a weak instability. A mode can be low because its atoms are heavy, so these shares needn't show which atom is held most loosely.", "At 600 K its phonons are strongly damped. Heat then also shifts their frequencies, which is left out, and can change the value by a third or more.", "A separate calculation of its harmonic spectrum, by frozen waves, found no imaginary mode at its own wavevectors."]}, "run_times": {"this_property": ["Drawing of randomly displaced supercells: 7 s on 4 vCPUs (AMD EPYC).", "r²SCAN single point, 59 runs: from 14 s (128 atoms, 1 k-point) to 2.3 min (160 atoms, 2 k-points) on 4 vCPUs, summing to 41 min.", "r²SCAN single point, 10 runs: from 3 s (128 atoms, 4 k-points) to 3 s (160 atoms, 3 k-points) on one H100 GPU, summing to 33 s.", "r²SCAN single point, 77 runs: from 7 s (96 atoms, 2 k-points) to 38 s (128 atoms, 3 k-points) on 16 vCPUs, summing to 19 min.", "r²SCAN DFPT permittivity and Born charges with their ground state (32 atoms, 20 k-points, further k-points of its own for the field's response): 49 s on 4 vCPUs (AMD EPYC 9R45).", "phono3py and FourPhonon, phonon Boltzmann transport with three-phonon scattering and randomly sampled four-phonon processes, after a fit of force constants to given forces (32 atoms, 135 three-phonon q-points): 31 min on 32 vCPUs (AMD EPYC).", "Together these used 24 vCPU-hours and 33 s of an H100."]}}